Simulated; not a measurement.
{"formula": "Ca(NH2)2", "space_group": "P2_1/c", "property": "Seebeck coefficient against doping and temperature", "of": {"carriers": "electrons"}, "method": {"name": "Boltzmann equation at a constant relaxation time, on HSE06's bands with spin–orbit coupling, as our own script fitted them to its levels and r²SCAN's", "program": "The DFT code and BoltzTraP2 26.3.1", "known_error": "In our only tests with gaps over 1 eV in r²SCAN, on three oxides and TiCoSb, whose gaps reach 2.2 eV, it fell short of all 14 measured coefficients, typically by a third."}, "notes": ["BoltzTraP2 interpolated the bands from 476 k-points that symmetry leaves distinct, and misses further points near the edges by about 2 meV.", "Each mass is that of one parabolic band with as many electrons and the same conductivity or Seebeck coefficient.", "The values without an axis are for grains of all orientations side by side. In so low a symmetry the axes are the conductivity's principal ones, which are found anew at each doping and temperature.", "While one sign of carrier conducts, the coefficient depends on how the relaxation time changes with energy, and not on its length. The second set of values has scattering in proportion to the density of states, which in doped crystals missed measurements by more, nearly always falling short, and sometimes had the wrong sign.", "The highest power factor is sought among the dopings of 10¹⁷ to 10²¹ per cm³ that give the coefficient the carriers' own sign, and leave the Fermi level within 0.5 eV of the gap.", "Doping only moves the Fermi level in the static crystal's bands, which is crude at 10²¹ per cm³. Phonon drag and polarons are left out, and whether the crystal can be so doped or so heated isn't calculated.", "The remaining notes are on the crystal's structure and ground state.", "The gap in r²SCAN is typically 20 to 30% too narrow, by our tests."], "caution": "Some of these results are doubtful; see the notes after them.", "structure": {"cell": {"a": 6.344, "b": 7.196, "c": 6.263, "beta": 110.01}, "sites": [["Ca", "4e", 0.2501, 0.122, 0.0024], ["N", "4e", 0.0045, 0.643, 0.2778], ["N", "4e", 0.4729, 0.1144, 0.7512], ["H", "4e", 0.0396, 0.5922, 0.1415], ["H", "4e", 0.1266, 0.7407, 0.3429], ["H", "4e", 0.3909, 0.6838, 0.7603], ["H", "4e", 0.4279, 0.0275, 0.6139]], "relaxed_in": "r²SCAN", "starting_structure": "a calculated one from the Materials Project"}, "values": {"net_doping_per_cm3": [1e+18, 1e+19, 1e+20, 1e+21], "seebeck_coefficient_microvolt_per_K": {"300 K": [-396, -206, -66, null], "600 K": [-487, -292, -120, null], "900 K": [-541, -345, -162, null]}, "seebeck_coefficient_with_scattering_by_density_of_states_microvolt_per_K": {"300 K": [-347, -163, -41, null], "600 K": [-437, -244, -83, null], "900 K": [-490, -294, -118, null]}, "seebeck_coefficient_by_axis_microvolt_per_K": {"best conducting": {"300 K": [-396, -206, -65, null], "600 K": [-487, -292, -120, null], "900 K": [-541, -344, -162, null]}, "second": {"300 K": [-397, -207, -66, null], "600 K": [-488, -293, -121, null], "900 K": [-543, -346, -164, null]}, "third": {"300 K": [-397, -207, -65, null], "600 K": [-487, -292, -120, null], "900 K": [-541, -344, -161, null]}}, "conductivity_over_relaxation_time_1e18_per_ohm_m_s": {"300 K": [0.059, 0.58, 5.5, null], "600 K": [0.057, 0.56, 5.4, null], "900 K": [0.055, 0.55, 5.3, null]}, "conductivity_over_relaxation_time_by_axis_1e18_per_ohm_m_s": {"best conducting": {"300 K": [0.06, 0.6, 5.6, null], "600 K": [0.058, 0.57, 5.5, null], "900 K": [0.056, 0.56, 5.4, null]}, "second": {"300 K": [0.058, 0.58, 5.5, null], "600 K": [0.056, 0.56, 5.4, null], "900 K": [0.055, 0.54, 5.3, null]}, "third": {"300 K": [0.058, 0.57, 5.4, null], "600 K": [0.056, 0.55, 5.3, null], "900 K": [0.054, 0.54, 5.2, null]}}, "fermi_level_above_the_conduction_band_bottom_eV": {"300 K": [-0.05, 0.02, 0.16, null], "600 K": [-0.16, -0.04, 0.14, null], "900 K": [-0.29, -0.11, 0.12, null]}, "conductivity_mass_in_electron_masses": {"300 K": [0.48, 0.48, 0.51, null], "600 K": [0.5, 0.5, 0.52, null], "900 K": [0.52, 0.52, 0.53, null]}, "seebeck_mass_in_electron_masses": {"300 K": [0.47, 0.47, 0.48, null], "600 K": [0.48, 0.48, 0.49, null], "900 K": [0.48, 0.48, 0.49, null]}, "highest_power_factor_over_relaxation_time_1e10_W_per_m_K2_s": {"300 K": 2.8, "600 K": 7.9, "900 K": 14}, "doping_at_that_power_factor_per_cm3": {"300 K": 3e+19, "600 K": 8e+19, "900 K": 2e+20}, "seebeck_coefficient_at_that_power_factor_microvolt_per_K": {"300 K": -130, "600 K": -135, "900 K": -134}, "gap_of_these_bands_eV": 4.19}, "ground_state": {"method": "r²SCAN", "program": "dft", "energy_above_hull_meV_per_atom": 0, "magnetic_order": "none"}, "notes_on_the_results": {"notes": ["The bands are r²SCAN's, corrected by a fit to HSE06's own levels at 40 k-points. Near the edges the fit misses a point that is left out of it by about 1 meV, on average.", "The bands have a gap of 4.19 eV, against a gap of 3.21 eV in r²SCAN with spin–orbit coupling.", "Within 0.3 eV of their bottom, the conduction bands have minima at Γ (one valley).", "A null Seebeck coefficient at one doping is where the Fermi level would lie over 0.5 eV beyond the gap, which wasn't calculated."]}, "run_times": {"this_property": ["r²SCAN+SOC single point with band energies, 7 runs (28 atoms, 40 k-points): from 15 s (bands at 5 k-points) to 75 s (bands at 142 k-points) on 16 vCPUs (Intel Xeon), summing to 5.0 min.", "Gaussian-process model of a hybrid's correction to the bands, 3 runs: 2 to 4 s each on 4 vCPUs (AMD EPYC), summing to 9 s.", "HSE06+SOC single point with band energies, 2 runs (28 atoms, 20 k-points, light settings): 2.0 min (bands at 13 k-points) and 3.5 min (bands at 18 k-points) on 16 vCPUs (Intel Xeon).", "BoltzTraP2, band interpolation and Boltzmann transport (28 atoms, 9 bands, 476 irreducible k-points): 5 s on 4 vCPUs (AMD EPYC).", "BoltzTraP2, band interpolation and search for valleys (28 atoms, 9 bands, 476 irreducible k-points): 3 s on 4 vCPUs (AMD EPYC).", "Together these used 2.8 vCPU-hours."]}}